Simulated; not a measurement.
{"formula": "UH2Br", "space_group": "R-3m", "property": "one free layer's structure and bands, and the energy to peel it off the crystal", "method": {"name": "r²SCAN+rVV10, with HSE06 for the gap that is marked so", "program": "dft", "known_error": "Layers with moments or a Hubbard U are all but untested against measurement, and in our tests of r²SCAN+rVV10 on others its exfoliation energies lay within the wide scatter of measurements for three crystals and 35% under the one measurement for a fourth, the gaps of 11 monolayers were on average a fifth narrower than tunnelling spectra give on a substrate (which itself narrows them), and the ionisation energies of three dichalcogenides were within 0.15 eV of the usual values on a substrate, so that with the narrow gaps their affinities came out 0.4 to 0.6 eV too large, while wide-gap BN's ionisation energy was 1.5 eV too small. Those tests were all without HSE06."}, "notes": ["The f electrons may fill other orbitals in each run in HSE06 or with spin–orbit coupling, which isn't checked, so those gaps are less sure.", "The layer's other figures leave out spin–orbit coupling.", "The free layer keeps the order of spins that it has within the crystal, and no other was tried.", "The shortest contact between the crystal's layers is Br–Br.", "The layer was relaxed with about 14 Å of vacuum between its images, keeping its symmetry, and wasn't tested for distortions or unstable vibrations. Its cell is converged to about 0.3% by its stress, with any steps made between relaxations in fixed cells.", "The space group and the ground state are the bulk crystal's, as are the sizes of the errors in the later notes, though their warnings about the method hold for the layer too.", "The remaining notes are on the crystal's structure and ground state.", "A partly filled 5f shell has several states in r²SCAN, and a calculation can end in one that is up to 0.1 eV per atom above the lowest, with another gap and another ranking of the magnetic orders.", "The ground state's moments on uranium are the spins alone, without the orbital moments that spin–orbit coupling brings. The real moments on uranium, and their order, may be quite different, or they may vanish.", "r²SCAN puts the filled 5f levels of uranium too high and the empty ones too low, so the real gap may be much wider than r²SCAN's.", "r²SCAN+rVV10 can choose the wrong magnetic order, or give one to a crystal that really has none."], "caution": "Some of these results are doubtful; see the notes after them.", "values": {"exfoliation_energy_meV_per_Å2": 15.6, "exfoliation_energy_meV_per_atom": 25, "layer_band_gap_eV": 0.42, "layer_gap_is_direct": false, "layer_least_direct_gap_eV": 0.63, "layer_valence_top_at": "Γ", "layer_conduction_bottom_at": "M", "layer_band_gap_hse06_eV": 1.69, "layer_band_gap_with_spin_orbit_eV": 0.34, "layer_ionisation_energy_eV": 4.15, "layer_electron_affinity_eV": 3.72, "layer_magnetic_order": "antiferromagnetic", "layer_thickness_between_outermost_nuclei_Å": 7.3, "layer_strain_when_freed_percent": 0.0, "layer_spacing_in_the_crystal_Å": 10.42, "shortest_contact_between_layers_Å": 3.84}, "structure": {"free_layer": {"layer_group_in_its_standard_setting": "p-3m1", "cell": {"a": 3.862, "b": 3.862, "gamma": 120.0}, "columns": ["element", "x", "y", "height_Å", "moment_within_its_sphere_μB"], "atoms": [["U", 0.6667, 0.3333, -1.623, 2.15], ["U", 0.3333, 0.6667, 1.623, -2.15], ["H", 0.0, 0.0, -1.458, 0.01], ["H", 0.3333, 0.6667, -0.665, 0.0], ["H", 0.6667, 0.3333, 0.665, 0.0], ["H", 0.0, 0.0, 1.458, -0.01], ["Br", 0.3333, 0.6667, -3.65, -0.02], ["Br", 0.6667, 0.3333, 3.65, 0.02]], "relaxed_in": "r²SCAN+rVV10"}, "bulk_crystal": {"cell": {"a": 3.862, "c": 31.249}, "sites": [["U", "6c", 0, 0, 0.1148], ["H", "6c", 0, 0, 0.1879], ["H", "6c", 0, 0, 0.4533], ["Br", "6c", 0, 0, 0.2833]], "relaxed_in": "r²SCAN+rVV10", "starting_structure": "a calculated one from the Open Quantum Materials Database"}}, "ground_state": {"method": "r²SCAN+rVV10", "program": "dft", "energy_above_hull_meV_per_atom": 6, "magnetic_order": "antiferromagnetic"}, "notes_on_the_results": {"notes": ["Those differ slightly, which adds to the error of any difference between the runs, and can by itself fail a check.", "The search for a better stacking stopped, since the crystal's electrons seem to fall to a lower state as soon as the layers slide. In the DFT code a slip of only 0.12 Å ended 2.5 meV per atom lower than the forces and stresses account for, so the crystal's own energy and bands may be those of a higher state. The exfoliation energy and the free layer's values may share that fault.", "Where the edges lie is less sure than the gap, since other valleys may come close.", "In HSE06, by the DFT code, at the same positions and without spin–orbit coupling, the layer's gap is 1.69 eV. The crystal's gap in HSE06 is 1.67 eV.", "In the DFT code's r²SCAN+rVV10, the layer's gap is 0.34 eV with spin–orbit coupling and 0.42 eV without. The gaps alone don't show whether it has inverted the bands. The run with the coupling was started with the spins along the layer's normal.", "Another pattern of opposed spins may be lower in the crystal.", "The layer keeps about the crystal's gap, which suggests that its f electrons fill the same orbitals. If they don't, the exfoliation energy may be far off."]}, "run_times": {"this_property": ["r²SCAN+rVV10 single point, 3 runs (8 atoms, spin-polarised): from 89 s (64 k-points, cell with vacuum) to 3.0 min (256 k-points) on 4 vCPUs (Intel Xeon), summing to 6.2 min.", "r²SCAN+rVV10 relaxation in a fixed cell (8 atoms, 64 k-points, spin-polarised, cell with vacuum, 5 steps): 38 s on 16 vCPUs (Intel Xeon).", "r²SCAN+rVV10 single point (8 atoms, 256 k-points, spin-polarised): 37 s on 16 vCPUs (Intel Xeon).", "r²SCAN+rVV10 single point with band energies, 4 runs (8 atoms, 64 k-points, spin-polarised, cell with vacuum): from 14 s (bands at 35 k-points) to 36 s (bands at 60 k-points) on 16 vCPUs, summing to 93 s.", "r²SCAN+rVV10 single point with band energies (8 atoms, 98 k-points, bands at 10 k-points, spin-polarised, cell with vacuum): 1.9 min on 4 vCPUs (Intel Xeon).", "HSE06 single point with band energies, 4 runs (8 atoms, spin-polarised): from 94 s (64 k-points, bands at 2 k-points) to 2.9 min (27 k-points, bands at 3 k-points, cell with vacuum) on 16 vCPUs, summing to 8.8 min.", "PBEsol+U single point, 4 runs (8 atoms, spin-polarised): from 11 s (25 k-points) to 25 s (16 k-points, cell with vacuum) on 4 vCPUs (Intel Xeon), summing to 71 s.", "PBEsol+U search for the lowest filling of the orbitals, 2 runs (8 atoms, spin-polarised, light settings): 19 s (16 k-points, cell with vacuum) and 36 s (25 k-points) on 4 vCPUs (Intel Xeon).", "r²SCAN+rVV10+SOC single point with band energies, 2 runs (8 atoms, 98 k-points, cell with vacuum): 64 s (with a search for the band edges over many further k-points) and 65 s (bands at 10 k-points) on 16 vCPUs (AMD EPYC).", "Together these used 4.3 vCPU-hours."]}}